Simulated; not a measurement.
{"property": "core-level binding energies and their shifts (XPS)", "surface": "α-cristobalite SiO₂(101) with 4.9 single silanols per nm²", "species": "What this step leaves on the surface.", "step": "β-hydride elimination, on α-cristobalite SiO₂(101) with 4.9 single silanols per nm²: first Hf(OEt)₄ monomer binds at O–H and loses OEt as EtOH; and in this step the grafted group's OEt gives a hydrogen to the central atom and leaves", "equation": "O–Hf(OEt)₃* → O–HfH(OEt)₂* + MeCH=O", "notation": "A star marks what is bound to the surface. The atoms before a grafted atom count the surface's hydrogens that its ligands have taken, and it may be bonded to more. OEt is ethoxo.", "molecules": ["Hf(OEt)₄, tetraethoxohafnium"], "structure_from": "r²SCAN+rVV10 in our DFT code relaxed it, after a search with a learned potential. In that functional the step's energy is +2.88 eV, where a negative one is downhill. That doesn't show that the step occurs, and the product may have lower forms.", "series": ["Core levels after a step on α-cristobalite SiO₂(101) with 4.9 single silanols per nm²: first M(OEt)₄ binds at O–H and loses OEt as EtOH; and in this step the grafted group's OEt gives a hydrogen to the central atom and leaves, changing the central atom M", "Core levels after a step on α-cristobalite SiO₂(101) with 4.9 single silanols per nm²: first HfL₄ binds at O–H and loses L as HL; and in this step the grafted group's L gives a hydrogen to the central atom and leaves, changing the ligand L"], "slab": "The slab was cut from the bulk crystal, with two sheets of tetrahedra. Its lowest layers are held at the bulk's places, and their cut bonds are capped with H. Its top was annealed with the learned potential PET-MAD-S 1.6, and r²SCAN+rVV10 then chose among several forms. Here its cell has 66 O, 32 Si, 26 H, Hf and 4 C in all, on 1.63 nm², which makes 0.61 of the added species per nm².", "definition": "A binding energy is the energy that takes one electron out of that atom's core shell, with the other electrons relaxed and the nuclei held, as in the main line of an X-ray photoelectron spectrum (XPS). It counts from the clean face's vacuum level, with the substrate's own lines held where they are on the clean face, as spectra are aligned in practice. A measured spectrum counts from the sample's Fermi level, and so lies several eV lower, so it's the distances between the lines here, the substrate's included, that compare with one. A shift is this line less the other, so that a positive one is a higher binding energy. Its initial-state part is the change in the depth of the shell's Kohn–Sham level without a hole, and its final-state part is the rest, which is negative where the hole is better screened. Satellites, multiplets and vibrations are left out.", "method": "Plane-wave PAW DFT in VASP 6.6.1, in r²SCAN, HSE06 and PBEsol, all on that one structure, with a cutoff of 450 eV, real-space projectors, Gaussian smearing of 0.05 eV, the Γ point, and the Coulomb kernel cut off across the vacuum. The PAW files are O, Si_GW, H, Hf_sv_GW and C. Each energy is the difference of two self-consistent total energies, with and without the hole (ΔSCF). The hole is spherical and has no spin, and the rest of the core is frozen. The runs have no spin. The electron leaves the slab. Our own classical correction turns the thin slab, with a hole in every cell, into a thick solid with one hole. It treats the hole as a charge in a layered dielectric (after Komsa and Pasquarello, Phys. Rev. Lett. 110, 095505, 2013), whose permittivity is the slab's own answer to a field in r²SCAN. With a hole the bands' fillings are held, with few or no empty bands, so VASP's warnings of too few bands and of their order are expected. The energy is minimised until a step gains under 3 meV, or for at most 16 steps (twice, if those still gain over 30), in PBEsol from the ground state's orbitals, and then in each other functional from the last one's. That aims at the state which grows out of the ground state, though where the hole pulls an empty level down, electrons can drift into it. Charges are Bader's, from critic2, and count the hole's own. They're only a rough guide to a shift, since a hole makes its atom's basin swell, and the border between two atoms of one element moves easily. So a species' gain of Bader electrons overstates what the hole draws from the slab, most of all where its atom is bonded to the surface. A bond here is a distance within about 0.4 Å of the sum of two covalent radii.", "scale": "The calculation gives only differences, so each functional is made to match one measured line of each element, which no shift depends on: Hf 4f7/2 at 14.2 eV from the Fermi level in hafnium (as given by the X-Ray Data Booklet), with HSE06 made to match r²SCAN on HfCl4 gas instead; O 1s at 539.9 eV in H2O gas (as given by Ozaki et al., 2016); C 1s at 290.84 eV in CH4 gas (as given by Wang and Chong, 2025); Si 2p3/2 at 107.1 eV in SiH4 gas (our estimate from the 107.3 eV that Ozaki et al., 2016 give for Si 2p, which we take for the doublet's centre). ", "known_errors": "Our lab check was on OH, water and small molecules on oxides, half of them on TiO₂. r²SCAN missed 14 measured shifts between two lines of one element in one sample by 0.30 eV on average, or 11% of their mean size (HSE06 by 0.31 eV and PBEsol by 0.29 eV), and by 1.1 at most, and had the right sign in 14 of the 14 of 0.2 eV or more. It missed 4 distances between lines of unlike elements by 0.34 eV on average, or 0.16% (HSE06 by 0.26 eV and PBEsol by 0.53 eV), and by 0.5 at most. That met our own marks. It had no case like this one, with such a species on this sort of substrate, so these values' errors may be larger. A transition metal's own line in a compound is less sure: r²SCAN missed 6 measured shifts of Ti, Cr, Fe and Co between gases by 0.45 eV on average, or 18% (HSE06 by 0.30 eV). The scale of Hf is set in a metallic crystal, and carries over to other materials less well. On such scales r²SCAN's binding energies of gases were off from measurements by -0.1 to +0.1 eV for Sn, -1.2 to -0.3 eV for Ti, -1.1 to -0.3 eV for Cr, +0.3 to +0.4 eV for Fe and +0.2 to +0.9 eV for Co (at most 0.3%), and no other element was tested. A distance between such a line and another element's has that error too, and shifts between like compounds should be surer. On the molecules by which we chose the PAW files, r²SCAN's shifts differed on average from those of all-electron PySCF, whose whole core relaxes, by 0.04 eV for Hf (2%; 3 molecules; 0.25 eV in the final-state part alone), 0.03 eV for O (2%; 8 molecules; 0.05 eV in the final-state part alone), 0.05 eV for C (1%; 10 molecules; 0.03 eV in the final-state part alone) and 0.18 eV for Si (7%; 6 molecules; 0.11 eV in the final-state part alone). In tests on a few insulators and semiconductors, a line moved by 0.03 eV on average and 0.16 at most with the holes twice as far apart, at the same coverage (21 holes, in PBEsol); by 0.03 eV on average and 0.10 at most with a thicker slab (9 holes, in PBEsol); by 0.01 eV on average and 0.08 at most with a finer k-mesh (15 holes, in PBEsol); by 0.03 eV on average and 0.13 at most with a cutoff of 600 eV and exact projectors (9 holes, in r²SCAN). Between our thin slabs of one compound, the distance of the substrate's own lines from each other varies by up to about 0.4 eV (0.7 in SrTiO₃). No shift of a surface species from a free molecule was checked against measurements, and such a one also has the error of the face's vacuum level. The lines are for this coverage, and include the field of the species in the other cells. In three PBEsol tests outside metals, a quarter of the coverage moved a line by 0.14 to 0.37 eV, or 14 to 27% of the species' change to the vacuum level. A line also depends on its structure: bonds 0.02 Å shorter moved one molecule's Hf 4f by 0.22 eV.", "substrate": {"about": "Its own lines are of a hole on one atom near the clean slab's middle, which is only 4 Å under its outermost atoms, moved by their initial-state shifts to the mean of that element's atoms there.", "binding_energy_eV": {"Si 2p3/2": {"r²SCAN": 108.64, "HSE06": 108.69, "PBEsol": 108.4}, "O 1s": {"r²SCAN": 537.97, "HSE06": 537.95, "PBEsol": 537.94}}, "electronic_permittivity_in_the_slab's_middle_in_r²SCAN": 2.2, "change_of_the_vacuum_level_from_the_clean_face's_in_r²SCAN_eV": -0.24}, "lines": [{"line": "Hf 4f7/2", "atom": "Hf1", "which_is": "Hf in C4H11HfO2, bonded to H and 2 O, and to 2 O of the surface", "atoms_like_it_with_itself": 1, "bond_lengths_ang": {"H": [1.87], "O": [1.89, 1.97], "surface O": [1.96, 2.39]}, "height_over_the_clean_face's_outermost_heavy_atom_ang": 1.3, "binding_energy_eV": {"r²SCAN": 21.86, "HSE06": 21.84, "PBEsol": 21.53}, "shifts": [{"from": "free Hf(OEt)4's Hf bonded to 4 O", "eV": {"r²SCAN": 0.5, "HSE06": 0.47, "PBEsol": 0.5}, "initial-state_part_in_r²SCAN_eV": 1.1, "final-state_part_in_r²SCAN_eV": -0.6}], "in_r²SCAN": {"bader_charge_without_and_with_the_hole_e": [2.48, 2.57], "species'_gain_of_bader_electrons_with_the_hole": 0.27, "correction_for_the_hole's_images_already_included_eV": 2.22}}, {"line": "O 1s", "atom": "O2", "which_is": "O in C4H11HfO2, bonded to C and Hf", "atoms_like_it_with_itself": 2, "bond_lengths_ang": {"C": [1.4], "Hf": [1.89]}, "height_over_the_clean_face's_outermost_heavy_atom_ang": 2.6, "binding_energy_eV": {"r²SCAN": 536.83, "HSE06": 536.8, "PBEsol": 536.97}, "shifts": [{"from": "the substrate's own line", "eV": {"r²SCAN": -1.14, "HSE06": -1.16, "PBEsol": -0.97}, "initial-state_part_in_r²SCAN_eV": -0.65, "final-state_part_in_r²SCAN_eV": -0.49}, {"from": "free Hf(OEt)4's O bonded to C and Hf (the mean of 4 such atoms, at 536.63 eV in r²SCAN, which lie from 536.56 to 536.74)", "eV": {"r²SCAN": 0.21, "HSE06": 0.18, "PBEsol": 0.23}, "initial-state_part_in_r²SCAN_eV": 0.76, "final-state_part_in_r²SCAN_eV": -0.55}], "in_r²SCAN": {"bader_charge_without_and_with_the_hole_e": [-1.22, -0.7], "species'_gain_of_bader_electrons_with_the_hole": 0.14, "range_of_the_like_atoms'_initial-state_shifts_from_this_one_eV": [0.0, 0.12], "correction_for_the_hole's_images_already_included_eV": 2.31}}, {"line": "C 1s", "atom": "C3", "which_is": "C in C4H11HfO2, bonded to 2 H, O and C", "atoms_like_it_with_itself": 2, "bond_lengths_ang": {"H": [1.1, 1.1], "O": [1.4], "C": [1.52]}, "height_over_the_clean_face's_outermost_heavy_atom_ang": 3.5, "binding_energy_eV": {"r²SCAN": 291.89, "HSE06": 291.93, "PBEsol": 291.9}, "shifts": [{"from": "free Hf(OEt)4's C bonded to 2 H, O and C", "eV": {"r²SCAN": 0.04, "HSE06": 0.03, "PBEsol": 0.05}, "initial-state_part_in_r²SCAN_eV": 0.47, "final-state_part_in_r²SCAN_eV": -0.43}], "in_r²SCAN": {"bader_charge_without_and_with_the_hole_e": [0.56, -0.52], "species'_gain_of_bader_electrons_with_the_hole": 0.09, "range_of_the_like_atoms'_initial-state_shifts_from_this_one_eV": [0.0, 0.06], "correction_for_the_hole's_images_already_included_eV": 2.4}}, {"line": "C 1s", "atom": "C4", "which_is": "C in C4H11HfO2, bonded to 3 H and C", "atoms_like_it_with_itself": 2, "bond_lengths_ang": {"H": [1.09, 1.09, 1.09], "C": [1.52]}, "height_over_the_clean_face's_outermost_heavy_atom_ang": 3.7, "binding_energy_eV": {"r²SCAN": 290.31, "HSE06": 290.32, "PBEsol": 290.32}, "shifts": [{"from": "free Hf(OEt)4's C bonded to 3 H and C", "eV": {"r²SCAN": -0.07, "HSE06": -0.08, "PBEsol": -0.07}, "initial-state_part_in_r²SCAN_eV": 0.39, "final-state_part_in_r²SCAN_eV": -0.46}], "in_r²SCAN": {"bader_charge_without_and_with_the_hole_e": [0.0, -1.08], "species'_gain_of_bader_electrons_with_the_hole": 0.08, "correction_for_the_hole's_images_already_included_eV": 2.42}}, {"line": "O 1s", "atom": "O5", "which_is": "surface O bonded to H and Si, and to Hf of the species", "atoms_like_it_with_itself": 1, "bond_lengths_ang": {"H": [0.97], "Si": [1.66], "species Hf": [2.39]}, "height_over_the_clean_face's_outermost_heavy_atom_ang": 0.0, "binding_energy_eV": {"r²SCAN": 539.25, "HSE06": 539.26, "PBEsol": 539.15}, "shifts": [{"from": "the substrate's own line", "eV": {"r²SCAN": 1.28, "HSE06": 1.31, "PBEsol": 1.21}, "initial-state_part_in_r²SCAN_eV": 1.06, "final-state_part_in_r²SCAN_eV": 0.22}], "in_r²SCAN": {"bader_charge_without_and_with_the_hole_e": [-1.48, -0.9], "correction_for_the_hole's_images_already_included_eV": 2.09}}, {"line": "O 1s", "atom": "O6", "which_is": "surface O bonded to Si, and to Hf of the species", "atoms_like_it_with_itself": 1, "bond_lengths_ang": {"Si": [1.6], "species Hf": [1.96]}, "height_over_the_clean_face's_outermost_heavy_atom_ang": -0.3, "binding_energy_eV": {"r²SCAN": 536.74, "HSE06": 536.72, "PBEsol": 536.77}, "shifts": [{"from": "the substrate's own line", "eV": {"r²SCAN": -1.23, "HSE06": -1.23, "PBEsol": -1.17}, "initial-state_part_in_r²SCAN_eV": -0.69, "final-state_part_in_r²SCAN_eV": -0.54}], "in_r²SCAN": {"bader_charge_without_and_with_the_hole_e": [-1.47, -0.83], "correction_for_the_hole's_images_already_included_eV": 2.08}}], "agreement_of_the_functionals": {"shifts_whose_sign_they_agree_on": 5, "shifts_whose_sign_they_disagree_on": 0, "other_shifts_within_0.1_eV_of_zero_in_one_or_more": 2, "their_mean_span": "0.06 eV, or 10% of the shifts' mean size"}, "clean_face's_top_atoms'_binding_energies_in_r²SCAN_eV": ["O bonded to H and Si, 0.3 Å deep: 538.52", "O bonded to 2 Si, 1.3 Å deep: 538.13", "O bonded to 2 Si, 1.9 Å deep: 538.04", "O bonded to 2 Si, 2.9 Å deep: 537.98"], "structure": {"about": "In Å, with z along the outward normal. The atoms with lines are numbered, and the rest of the species and the slab's nearest atoms follow.", "cell_ang": [[12.857, 0.0, 0.0], [-2.052, 12.692, 0.0], [0.0, 0.0, 23.0]], "atoms": ["Hf1 0.00 0.00 0.00", "O2 -1.33 0.03 1.34", "C3 -2.35 0.37 2.24", "C4 -2.41 1.87 2.44", "O5 2.05 -0.12 -1.22", "O6 -1.03 -0.54 -1.58", "C 1.30 4.04 0.77", "C 1.57 2.82 -0.08", "O 0.48 1.91 -0.02", "H 2.14 4.75 0.68", "H 0.39 4.55 0.44", "H 1.19 3.77 1.82", "H 1.72 3.12 -1.13", "H 2.48 2.31 0.24", "H 1.01 -1.41 0.71", "H -1.47 2.24 2.84", "H -2.61 2.37 1.50", "H -3.21 2.12 3.15", "H -2.15 -0.14 3.19", "H -3.30 -0.01 1.86", "H 2.45 -0.98 -1.01", "Si -1.35 -1.12 -3.03", "Si 2.43 0.56 -2.69", "H -0.89 2.70 -0.65", "O 1.12 1.41 -3.04", "O -0.54 -2.51 -3.22", "O -0.85 -0.04 -4.14", "O 2.66 -0.62 -3.76", "O -1.65 3.11 -1.15", "O 3.71 1.53 -2.56", "O -2.90 -1.48 -3.31", "O -0.05 4.73 -2.56", "O 2.46 4.90 -3.27", "H 1.93 -3.79 -0.85", "H -3.95 2.71 -1.22", "O 4.18 5.94 -1.53", "Si -0.09 1.39 -4.13", "O 2.38 -3.46 -1.63", "Si -1.33 3.74 -2.60", "Si 0.99 5.52 -3.50"]}, "run_times": ["the ground state of a slab in VASP, in PBEsol and then r²SCAN and then HSE06, with its answer to a field (129 atoms): 1,651 s on 16 vCPUs (AMD EPYC).", "a core hole of a slab in VASP, in PBEsol and then r²SCAN and then HSE06, 6 runs (129 atoms): 1,033 to 1,385 s each on 16 vCPUs (AMD EPYC, Intel Xeon)."]}